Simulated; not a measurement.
{"formula": "Hf2MnIr", "space_group": "P4/mmm", "property": "Bader charges", "method": {"name": "r²SCAN, with Bader's analysis of the density", "program": "our DFT code", "known_error": "In our tests on over 100 crystals, our DFT code's and VASP's mean charges of an element differed by 0.01 e in the median, and by about 0.3 e at most, in perchlorates, where our DFT code's match a calculation with all the electrons."}, "notes": ["A Bader charge is not an oxidation state: in a salt it's usually smaller, and in an alloy it also counts how the atoms share the space.", "Our own script averages the atoms' charges, and gives any maximum of the density on a bond between two like atoms of a non-metal or metalloid to those atoms.", "Electrons between the atoms, as in an electride, count as an atom's unless the density has a maximum there.", "The values leave out spin–orbit coupling."], "caution": "The crystal's structure or ground state is in some doubt; see the notes after the results.", "values": {"mean_charges_e": {"Hf": 1.5, "Mn": -0.76, "Ir": -2.24}, "mean_basin_volumes_Å3": {"Hf": 13.1, "Mn": 16.1, "Ir": 23.7}}, "structure": {"cell": {"a": 4.506, "c": 3.251}, "sites": [["Hf", "2e", 0, 0.5, 0.5], ["Mn", "1a", 0, 0, 0], ["Ir", "1c", 0.5, 0.5, 0]], "relaxed_in": "r²SCAN", "starting_structure": "a calculated one from the Open Quantum Materials Database"}, "ground_state": {"method": "r²SCAN", "program": "our DFT code", "energy_above_hull_meV_per_atom": 66, "magnetic_order": "none"}, "notes_on_the_results": {"notes": ["The remaining notes are on the crystal's structure and ground state.", "Another structure of this formula, one from the Materials Project in space group Fm-3m, lies 27 meV per atom below the crystal."]}, "run_times": {"this_property": ["Our DFT code, r²SCAN single point with Bader charges (4 atoms, 3,146 k-points): 37 s on 4 vCPUs (Intel Xeon)."]}}